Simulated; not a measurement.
{"formula": "Ti4W2Ga3C3", "space_group": "C2/c", "property": "plasma frequency and Fermi velocity", "method": {"name": "r²SCAN", "program": "The DFT code and BoltzTraP2 26.3.1", "known_error": "In our tests on 28 metals, its plasma frequencies missed the measured ones by 13% in the median and were mostly too high, most of all in the magnets Fe and FeSn, at 1.7 and 2.6 times the measured."}, "notes": ["BoltzTraP2 interpolated the bands from 3798 irreducible k-points. The sums over the Fermi surface are at 300 K, without spin–orbit coupling. The plasma frequency is Drude's, unscreened. All electrons are taken to have one mean free path λ, which isn't calculated. Correlations that make electrons heavier are left out."], "values": {"plasma_frequency_eV": 2.94, "rms_fermi_velocity_1e5_m_per_s": 3.75, "resistivity_times_mean_free_path_1e-16_ohm_m2": 23.5, "lowest_plasma_frequency_eV": 1.98, "highest_plasma_frequency_eV": 3.43, "resistivity_times_mean_free_path_along_best_axis_1e-16_ohm_m2": 17.9, "resistivity_times_mean_free_path_along_worst_axis_1e-16_ohm_m2": 43.6}, "structure": {"cell": {"a": 9.107, "b": 5.267, "c": 13.634, "beta": 102.86}, "sites": [["Ti", "8f", 0.1131, 0.0798, 0.0908], ["Ti", "8f", 0.2181, 0.0861, 0.4093], ["W", "8f", 0.0584, 0.4139, 0.9164], ["Ga", "4e", 0, 0.8977, 0.25], ["Ga", "8f", 0.1572, 0.4266, 0.2492], ["C", "4c", 0.25, 0.25, 0], ["C", "8f", 0.0842, 0.2474, 0.5]], "relaxed_in": "r²SCAN", "starting_structure": "a calculated one from the Open Quantum Materials Database"}, "ground_state": {"method": "r²SCAN", "program": "dft", "energy_above_hull_meV_per_atom": 0, "magnetic_order": "none"}, "notes_on_the_results": {"notes": ["The plasma frequency is 3.43 eV at 3° from a, 3.20 along b and 1.98 at 3° from the normal to the ab plane, with a root mean square of 2.94. On their own k-mesh, these sums have 0.31 states per eV and atom at the Fermi level.", "The resistivity times λ is 17.9 × 10⁻¹⁶ Ω m² at 2° from a, 20.5 along b and 43.6 at 2° from the normal to the ab plane, with a harmonic mean of 23.5."]}, "run_times": {"this_property": ["r²SCAN single point with band energies, 13 runs (24 atoms, 192 k-points): from 15 s (bands at 70 k-points) to 1.7 min (bands at 949 k-points) on 16 vCPUs (AMD EPYC), summing to 13 min.", "BoltzTraP2, band interpolation and Boltzmann transport, 4 runs (24 atoms): from 3 s (7 bands, 70 irreducible k-points) to 8 s (8 bands, 1,411 irreducible k-points) on 4 vCPUs (Intel Xeon), summing to 17 s.", "BoltzTraP2, band interpolation and Boltzmann transport (24 atoms, 8 bands, 3,798 irreducible k-points): 37 s on 32 vCPUs (AMD EPYC).", "Together these used 3.9 vCPU-hours."]}}